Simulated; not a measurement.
{"formula": "Os2NBr8", "space_group": "C2/m", "property": "Bader charges", "method": {"name": "r²SCAN+rVV10, with Bader's analysis of the density", "program": "our DFT code", "known_error": "In our tests on over 100 crystals, our DFT code's and VASP's mean charges of an element differed by 0.01 e in the median, and by about 0.3 e at most, in perchlorates, where our DFT code's match a calculation with all the electrons."}, "notes": ["Sites are numbered by element in the order of the structure's list, and are given only where an element's atoms differ by 0.05 e or more.", "A Bader charge is not an oxidation state: in a salt it's usually smaller, and in an alloy it also counts how the atoms share the space.", "Our own script averages the atoms' charges, and gives any maximum of the density on a bond between two like atoms of a non-metal or metalloid to those atoms.", "The values leave out spin–orbit coupling.", "The remaining notes are on the crystal's structure and ground state.", "r²SCAN+rVV10 can choose the wrong magnetic order, or give one to a crystal that really has none."], "caution": "The crystal's structure or ground state is in some doubt; see the notes after the results.", "values": {"mean_charges_e": {"Os": 1.37, "N": -0.7, "Br": -0.25}, "charges_of_unlike_sites_e": {"Br1": -0.35, "Br2": -0.27, "Br3": -0.2}, "mean_basin_volumes_Å3": {"Os": 14.5, "N": 12.0, "Br": 34.3}}, "structure": {"cell": {"a": 9.581, "b": 11.406, "c": 6.894, "beta": 120.86}, "sites": [["Os", "4i", 0.0791, 0, 0.8214], ["N", "2a", 0, 0, 0], ["Br", "4i", 0.2, 0, 0.5515], ["Br", "4i", 0.3603, 0, 0.1297], ["Br", "8j", 0.0591, 0.2129, 0.7845]], "relaxed_in": "r²SCAN+rVV10", "starting_structure": "a calculated one from the Alexandria database"}, "ground_state": {"method": "r²SCAN+rVV10", "program": "our DFT code", "energy_above_hull_meV_per_atom": 23, "magnetic_order": "antiferromagnetic"}, "notes_on_the_results": {"notes": ["The basins leave out 2% of the cell, where the density is under 0.001 electrons per bohr³.", "The remaining notes are on the crystal's structure and ground state.", "Another structure of this formula, one built by analogy with a form of W₂NCl₈, in space group P-1, lies 22 meV per atom below the crystal.", "In r²SCAN+rVV10, a gap as narrow as this crystal's is often half the real one, or less."]}, "run_times": {"this_property": ["Our DFT code, r²SCAN+rVV10 single point with Bader charges (22 atoms, 60 k-points, spin-polarised): 46 s on 16 vCPUs (Intel Xeon)."]}}